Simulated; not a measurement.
{"formula": "GaPuF6", "space_group": "R-3m", "property": "magnetic ground state among collinear orders", "method": {"name": "r²SCAN", "program": "dft", "known_error": "On compounds of Ce, Yb and the actinides in our tests, it told rightly whether a magnet has a net moment or is an antiferromagnet in 29 of 41, and gave moments to 30 of 43 that have no magnetic order."}, "notes": ["The moments are spins alone, and a site's is that within a sphere whose radius is about 0.4 of its atom's shortest bond.", "A partly filled 5f shell has several states in r²SCAN, and a calculation can end in one that is up to 0.1 eV per atom above the lowest, with another gap and another ranking of the magnetic orders. An order of the 5f electrons can distort a crystal far more here than it really does: in our tests it strained a cubic one by 3.5%.", "The moments on plutonium are the spins alone, without the orbital moment, which opposes the spin and is usually as large or larger. The real moments on plutonium, and their order, may be quite different, or they may vanish. With five 5f electrons plutonium's real moment is about 1 μB at most, and with six it is zero, so a larger spin here doesn't mean a larger real moment.", "r²SCAN puts the filled 5f levels of plutonium too high and the empty ones too low, so the real gap may be much wider than r²SCAN's, as it was by 1.5 to 2 eV in our tests of three dioxides."], "caution": "Some of these results are doubtful; see the notes after them.", "values": {"magnetic_order": "ferromagnetic", "kind_of_order_is_decided_in_this_method": false, "net_moment_μB_per_formula_unit": 5.0, "magnetisation_T": 0.4, "site_moments_μB": {"Pu": 4.4}, "list_of_orders_from_another_structure_or_filling": [{"order": "spins opposed in half of the Pu–Pu pairs at 5.90 Å", "energy_meV_per_magnetic_atom": -203}, {"order": "spins opposed in 2/3 of the Pu–Pu pairs at 5.90 Å", "energy_meV_per_magnetic_atom": -115}, {"order": "parallel spins", "energy_meV_per_magnetic_atom": 0}]}, "structure": {"cell": {"a": 5.77, "c": 15.116}, "sites": [["Ga", "3a", 0, 0, 0], ["Pu", "3b", 0, 0, 0.5], ["F", "18h", 0.1538, 0.8462, 0.0725]], "relaxed_in": "r²SCAN", "starting_structure": "a calculated one from the Alexandria database"}, "ground_state": {"method": "r²SCAN", "program": "dft", "energy_above_hull_meV_per_atom": 93}, "notes_on_the_results": {"notes": ["By their coarse meshes of k-points, the list's energies can be several meV off.", "The crystal's relaxation began in space group Fm-3m with 8 atoms in the primitive cell, and didn't keep that symmetry.", "The magnetic order is undecided, since the lowest states are too close to rank with confidence. One of them has opposed spins and no net moment, and the values are for another.", "This is the lowest state found from seven collinear starts. The list's distances and energies, per Pu, are from rougher runs with fewer k-points, on the structure to which parallel spins first relaxed. With the two compared states relaxed and with the full k-points, the best other state lies 0.3 meV per Pu higher. The gap depends on the order: in r²SCAN and on the same k-points, another state, with opposed spins and no net moment, has a gap that is 0.06 eV wider.", "Parallel spins gain 556 meV per Pu on leaving the crystal's symmetry, under which the electrons share a degenerate level's orbitals equally. That comes from filling some of those orbitals rather than others, together with the distortion, and mostly from the filling if the atoms hardly move.", "Spin–orbit coupling, which the search of orders leaves out, splits an f shell's levels by itself, so the real crystal may gain nothing by distorting.", "The list is from before parallel spins gained 556 meV per Pu, so its differences hold much of that gain, and aren't couplings of the spins.", "Its bands and formation energy have no values with spin–orbit coupling, since the further runs for that didn't find the crystal's gap again, even without the coupling.", "The sizes of their spin moments in μB with the coupling, and in brackets without it, are: Pu 4.26 (4.40), net 4.86 (5.00) per formula unit."]}}